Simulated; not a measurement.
{"formula": "Bi2Se3", "space_group": "R-3c", "property": "refractive index and optical absorption", "method": {"name": "r²SCAN with spin–orbit coupling, by independent particles, with the shift that would give HSE06's gap without the coupling, and without excitons, local fields or phonons", "program": "dft", "known_error": "In our tests it missed 15 measured gaps of compounds of Tl, Pb or Bi by 0.4 eV on average, mostly too low, and eight refractive indices were 4% too high."}, "notes": ["Each transition is smeared by 0.1 eV, which limits how well an onset is placed.", "The remaining notes are on the crystal's structure and ground state.", "The ground state's two gaps alone don't show whether spin–orbit coupling has inverted the bands.", "Without spin–orbit coupling, the gap in r²SCAN+rVV10 of a compound of Pb, Bi or Po can be far wider than the real one, as it is in PbTe and Bi₂Te₃.", "With spin–orbit coupling a gap in r²SCAN+rVV10 is usually too narrow, unless the bands are inverted, so it needn't be nearer the real one than the gap without."], "values": {"refractive_index_at_long_wavelengths": 4.37, "electronic_permittivity": 19.1, "refractive_index_at_589_nm": 4.47, "refractive_index_at_589_nm_by_polarisation": {"across c": 4.53, "along c": 4.35}, "birefringence_at_long_wavelengths": 0.039, "birefringence_at_589_nm": 0.186, "abbe_number": null, "onset_of_direct_absorption_at_1_per_μm_eV": 0.81, "onset_above_band_gap_eV": 0.29, "onset_of_direct_absorption_at_10_per_μm_eV": 1.35, "direct_absorption_at_589_nm_per_μm": 69, "efficiency_of_an_ideal_solar_cell_0.5_μm_thick_by_direct_absorption_percent": 13.8}, "measured": ["Measured on Bi2Se3 (R-3m): electronic permittivity 29 (single crystal, in the basal plane, infrared optics).", "Measured on Bi2Se3 (R-3m): electronic permittivity 29 (in the basal plane, 298 K, free-carrier (Drude) part separated, infrared reflectance oscillator fit)."], "structure": {"cell": {"a": 7.387, "c": 19.641}, "sites": [["Bi", "12c", 0, 0, 0.1515], ["Se", "18e", 0.2985, 0, 0.25]], "relaxed_in": "r²SCAN+rVV10", "starting_structure": "a calculated one from the Alexandria database"}, "ground_state": {"method": "r²SCAN+rVV10", "program": "dft", "energy_above_hull_meV_per_atom": 76, "magnetic_order": "none"}, "notes_on_the_results": {"notes": ["Every transition is moved up by 0.18 eV, which without the coupling would make the least direct gap 1.31 eV, as in HSE06. The coupling narrows r²SCAN's least direct gap by 0.71 eV, to 0.41 eV, which the shift makes 0.59 eV. It narrows r²SCAN's band gap by 0.50 eV, and the same change turns the 1.02 eV in HSE06 into 0.53 eV.", "The polarisations' onsets lie close together: their spread, from where one reaches 1 per μm to where all do, is 0.01 eV.", "Up to 8 eV, the mean ε₂, smoothed by 0.1 eV, has a peak of 28 at 2.0 eV.", "Light of 589 nm lies above the direct gap, so the index there is the real part of a complex one, which we haven't tested and which can change fast with the wavelength. The mean index doesn't rise from 656 nm to 486, where it is 5.08 and 3.55, so it has no Abbe number.", "Sunlight (AM1.5G) offers 65.8 mA/cm² above the band gap of 0.53 eV, of which a film 500 nm thick on a mirror, with no reflection at its front, absorbs 56.9 by direct transitions. With only the radiative loss of a perfect absorber with that gap, a film's efficiency would be 13.8%.", "Without the coupling, by the same functional and shift, absorption would reach 1 per μm at 1.40 eV, which is 0.38 eV above its band gap of 1.02 eV; the spread between polarisations would be 0.16 eV; at 589 nm the absorption would be 35 per μm and the index 5.65; a film's efficiency would be 21.9%.", "The remaining notes are on the crystal's structure and ground state.", "The crystal lies 76 meV per atom above another structure of this formula, a measured one (COD 9011965) in space group R-3m."]}, "run_times": {"this_property": ["r²SCAN single point, 2 runs (10 atoms): 5 s (3×3×3 k-mesh) and 9 s (5×5×5 k-mesh) on 4 vCPUs (AMD EPYC).", "r²SCAN single point with band energies, 2 runs (10 atoms, 108 k-points): 8 s (bands at 62 k-points) and 9 s (bands at 63 k-points) on 16 vCPUs (AMD EPYC).", "r²SCAN single point with band energies, 2 runs (10 atoms, 108 k-points): 16 s (bands at 31 k-points) and 23 s (bands at 55 k-points) on 4 vCPUs (AMD EPYC).", "HSE06 single point with band energies (10 atoms, 4×4×4 k-mesh, bands at 5 k-points): 42 s on 16 vCPUs (AMD EPYC).", "r²SCAN+SOC single point with band energies (10 atoms, 4×4×4 k-mesh, with a search for the band edges over many further k-points): 13 s on 16 vCPUs (AMD EPYC).", "r²SCAN+SOC ground state and band symmetries (10 atoms, 4×4×4 k-mesh): 55 s on 16 vCPUs (AMD EPYC).", "r²SCAN+SOC single point with independent-particle optics (10 atoms, 100 k-points, 2,700-point k-mesh for the optics, 266 bands): 7.6 min on 16 vCPUs (AMD EPYC).", "r²SCAN single point with independent-particle optics (10 atoms, 100 k-points, 2,700-point k-mesh for the optics, 133 bands): 53 s on 16 vCPUs (AMD EPYC).", "r²SCAN single point with independent-particle optics (10 atoms, 5×5×5 k-mesh, 133 bands, k·p interpolation between the k-points): 50 s on 4 vCPUs (AMD EPYC).", "Together these used 3.0 vCPU-hours."]}}